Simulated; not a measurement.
{"formula": "SrAu2Zn", "space_group": "Pnma", "property": "plasma frequency and Fermi velocity", "method": {"name": "r²SCAN", "program": "The DFT code and BoltzTraP2 26.3.1", "known_error": "In our tests on 28 metals, its plasma frequencies missed the measured ones by 13% in the median and were mostly too high, most of all in the magnets Fe and FeSn, at 1.7 and 2.6 times the measured."}, "notes": ["BoltzTraP2 interpolated the bands from 1863 irreducible k-points. The sums over the Fermi surface are at 300 K, without spin–orbit coupling. The plasma frequency is Drude's, unscreened. All electrons are taken to have one mean free path λ, which isn't calculated. Correlations that make electrons heavier are left out."], "structure": {"cell": {"a": 7.934, "b": 7.247, "c": 6.069}, "sites": [["Sr", "4c", 0.0283, 0.25, 0.1393], ["Au", "8d", 0.1741, 0.0565, 0.5862], ["Zn", "4c", 0.3707, 0.25, 0.8584]], "relaxed_in": "r²SCAN", "starting_structure": "a calculated one from the Alexandria database"}, "values": {"plasma_frequency_eV": 4.35, "rms_fermi_velocity_1e5_m_per_s": 6.16, "resistivity_times_mean_free_path_1e-16_ohm_m2": 17.1, "lowest_plasma_frequency_eV": 3.51, "highest_plasma_frequency_eV": 5.53, "resistivity_times_mean_free_path_along_best_axis_1e-16_ohm_m2": 10.7, "resistivity_times_mean_free_path_along_worst_axis_1e-16_ohm_m2": 26.2}, "ground_state": {"method": "r²SCAN", "program": "dft", "energy_above_hull_meV_per_atom": 26, "magnetic_order": "none"}, "notes_on_the_results": {"notes": ["The plasma frequency is 5.53 eV along b, 3.73 along a and 3.51 along c, with a root mean square of 4.35. On their own k-mesh, these sums have 0.42 states per eV and atom at the Fermi level.", "The resistivity times λ is 10.7 × 10⁻¹⁶ Ω m² along b, 22.7 along a and 26.2 along c, with a harmonic mean of 17.1."]}, "run_times": {"this_property": ["r²SCAN single point with band energies, 11 runs (16 atoms, 144 k-points): from 15 s (bands at 270 k-points) to 80 s (bands at 320 k-points) on 16 vCPUs, summing to 8.3 min.", "BoltzTraP2, band interpolation and Boltzmann transport, 5 runs (16 atoms, 8 bands): from 5 s (54 irreducible k-points) to 17 s (1,863 irreducible k-points) on 4 vCPUs (AMD EPYC), summing to 37 s.", "Together these used 2.3 vCPU-hours."]}}